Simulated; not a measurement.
{"formula": "Nb2Ge", "space_group": "I4/mmm", "property": "plasma frequency and Fermi velocity", "method": {"name": "r²SCAN", "program": "The DFT code and BoltzTraP2 26.3.1", "known_error": "In our tests on 28 metals, its plasma frequencies missed the measured ones by 13% in the median and were mostly too high, most of all in the magnets Fe and FeSn, at 1.7 and 2.6 times the measured."}, "notes": ["BoltzTraP2 interpolated the bands from 525 irreducible k-points. The sums over the Fermi surface are at 300 K, without spin–orbit coupling. The plasma frequency is Drude's, unscreened. All electrons are taken to have one mean free path λ, which isn't calculated. Correlations that make electrons heavier are left out."], "caution": "The crystal's structure or ground state is in some doubt; see the notes after the results.", "values": {"plasma_frequency_eV": 4.31, "rms_fermi_velocity_1e5_m_per_s": 5.0, "resistivity_times_mean_free_path_1e-16_ohm_m2": 14.3, "lowest_plasma_frequency_eV": 3.42, "highest_plasma_frequency_eV": 4.68, "resistivity_times_mean_free_path_along_best_axis_1e-16_ohm_m2": 12.7, "resistivity_times_mean_free_path_along_worst_axis_1e-16_ohm_m2": 19.2}, "structure": {"cell": {"a": 3.787, "c": 14.421}, "sites": [["Nb", "4c", 0, 0.5, 0], ["Nb", "4e", 0, 0, 0.1765], ["Ge", "4e", 0, 0, 0.36]], "relaxed_in": "r²SCAN", "starting_structure": "a calculated one from the Alexandria database"}, "ground_state": {"method": "r²SCAN", "program": "dft", "energy_above_hull_meV_per_atom": 83, "magnetic_order": "none"}, "notes_on_the_results": {"notes": ["The plasma frequency is 4.68 eV in the ab plane and 3.42 along c, with a root mean square of 4.31. On their own k-mesh, these sums have 0.49 states per eV and atom at the Fermi level.", "The resistivity times λ is 12.7 × 10⁻¹⁶ Ω m² in the ab plane and 19.2 along c, with a harmonic mean of 14.3.", "The remaining notes are on the crystal's structure and ground state.", "The crystal lies 83 meV per atom above another structure of this formula, one from Alexandria in space group Pnma."]}, "run_times": {"this_property": ["r²SCAN single point with band energies, 4 runs (6 atoms, 512 k-points): from 7 s (bands at 87 k-points) to 21 s (bands at 320 k-points) on 4 vCPUs (AMD EPYC), summing to 56 s.", "r²SCAN single point with band energies (6 atoms, 512 k-points, bands at 525 k-points): 9 s on 16 vCPUs (AMD EPYC).", "BoltzTraP2, band interpolation and Boltzmann transport, 3 runs (6 atoms, 4 bands): from 3 s (87 irreducible k-points) to 6 s (525 irreducible k-points) on 4 vCPUs (Intel Xeon), summing to 13 s.", "Together these used 7.0 vCPU-minutes."]}}